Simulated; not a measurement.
{"series": "on several surfaces: Cu(dmap)₂ binds at X–H and loses dmap as Hdmap", "what_changes": "the surface", "about": "These values are gathered from the members' own records, and the series may have further members that aren't given here. A pair of members is compared in the methods that have both. The methods disagree on it if two put it in opposite orders, each by more than any stated margin, and it's otherwise too close to tell if one is within that margin. Signs are counted likewise. A percentage is null where the mean size is within the margin. Agreement between methods doesn't show that they're right.", "quantities": [{"quantity": "the barrier from the lowest earlier minimum on the surface to the saddle, in eV", "methods_and_checks": [{"for": ["Si(100)-(2×1), with one H on each dimer atom"], "about": "Plane-wave PAW DFT on slabs in the DFT code, with no zero-point terms. A learned potential proposed the structures, r²SCAN+rVV10 converged them, and any other method is a single point on those. This sort of step hasn't been checked against measurements. Where 17 of our saddles' energies from the gas were set against experiments, mostly for small molecules on silicon and metals, r²SCAN+rVV10 was off by 0.38 eV on average (70% of their mean size), and too low in 16. On the same structures the error was 0.30 eV (55%) in rev-vdW-DF2, 0.28 eV (51%) in RPBE. RPBE has no dispersion term, so can put a state that dispersion binds, as it does a large adsorbed molecule, far too high. The methods' agreement is therefore also counted without it. A value “on a cluster” is a hybrid's on the slab, corrected to the named method on a cluster that is cut from it, and so isn't independent of that hybrid's."}, {"for": ["hydroxylated monoclinic HfO₂(-111), with 2.3 terminal OH and 2.3 bridging OH per nm²", "hydroxylated α-Al₂O₃(0001), with 15.3 bridging OH per nm²", "α-cristobalite SiO₂(101) with 4.9 single silanols per nm²"], "about": "Plane-wave PAW DFT on slabs in the DFT code, with no zero-point terms. A learned potential proposed the structures, r²SCAN+rVV10 converged them, and any other method is a single point on those. This sort of step missed our check against measurements. Against 4 measured apparent activation energies, of silanes with silica's OH and of water with Al–CH₃, with zero-point terms added, r²SCAN+rVV10 was off by 0.27 eV on average (31% of their mean size), and too low in 2. On the same structures the error was 0.26 eV (30%) in HSE06-D3(BJ), 0.28 eV (33%) in rev-vdW-DF2, 0.48 eV (56%) in RPBE. Of 5 differences over 0.3 eV between those cases, r²SCAN+rVV10 had the right sign in 3, and was off by 0.45 eV (55%) on average. One reference was measured in supercritical CO₂, and one is our slope through two measured rates. No barrier of a metal precursor, or on a nitride, was checked. As a rough test of energies, one molecule's ligand exchanges in r²SCAN+rVV10 released this share of a whole cycle's measured heat, which includes the film's condensation: 72% for Al₂O₃. RPBE has no dispersion term, so can put a state that dispersion binds, as it does a large adsorbed molecule, far too high. The methods' agreement is therefore also counted without it."}, {"for": ["β-Si₃N₄(0001) with 6.0 NH₂ and 6.0 NH per nm²"], "about": "Plane-wave PAW DFT on slabs in the DFT code, with no zero-point terms. A learned potential proposed the structures, r²SCAN+rVV10 converged them, and any other method is a single point on those. This sort of step missed our check against measurements. Against 4 measured apparent activation energies, of silanes with silica's OH and of water with Al–CH₃, with zero-point terms added, r²SCAN+rVV10 was off by 0.27 eV on average (31% of their mean size), and too low in 2. On the same structures the error was 0.26 eV (30%) in HSE06-D3(BJ), 0.28 eV (33%) in rev-vdW-DF2, 0.48 eV (56%) in RPBE. Of 5 differences over 0.3 eV between those cases, r²SCAN+rVV10 had the right sign in 3, and was off by 0.45 eV (55%) on average. One reference was measured in supercritical CO₂, and one is our slope through two measured rates. No barrier of a metal precursor, or on a nitride, was checked. As a rough test of energies, one molecule's ligand exchanges in r²SCAN+rVV10 released this share of a whole cycle's measured heat, which includes the film's condensation: 72% for Al₂O₃. RPBE has no dispersion term, so can put a state that dispersion binds, as it does a large adsorbed molecule, far too high. The methods' agreement is therefore also counted without it. A value “on a cluster” is a hybrid's on the slab, corrected to the named method on a cluster that is cut from it, and so isn't independent of that hybrid's."}], "members": [{"member": "Si(100)-(2×1), with one H on each dimer atom", "note": "Its own record lists a doubt. Its saddle is very loose, or another motion's.", "r²SCAN+rVV10": 0.58, "HSE06-D3(BJ)": 0.42, "rev-vdW-DF2": 0.54, "RPBE": 0.75, "ωB97M-V on a cluster": 0.62}, {"member": "hydroxylated monoclinic HfO₂(-111), with 2.3 terminal OH and 2.3 bridging OH per nm²", "note": "Its own record lists a doubt. Its largest rise ends at a product far above its lowest.", "r²SCAN+rVV10": 0.22, "HSE06-D3(BJ)": 0.21, "rev-vdW-DF2": 0.23, "RPBE": 0.33, "ωB97M-V": 0.26}, {"member": "hydroxylated α-Al₂O₃(0001), with 15.3 bridging OH per nm²", "note": "Its own record lists a doubt. Its path starts with a bond already parted, so its barrier may be only a later part's.", "r²SCAN+rVV10": 1.11, "HSE06-D3(BJ)": 1.06, "rev-vdW-DF2": 1.02, "RPBE": 0.97, "ωB97M-V": 1.13}, {"member": "α-cristobalite SiO₂(101) with 4.9 single silanols per nm²", "r²SCAN+rVV10": 0.09, "HSE06-D3(BJ)": 0.1, "rev-vdW-DF2": 0.12, "RPBE": 0.22, "ωB97M-V": 0.08}, {"member": "β-Si₃N₄(0001) with 6.0 NH₂ and 6.0 NH per nm²", "r²SCAN+rVV10": 0.96, "HSE06-D3(BJ)": 0.91, "rev-vdW-DF2": 0.98, "RPBE": 1.44, "ωB97M-V on a cluster": 0.98}], "agreement": {"margin": 0.03, "all methods but RPBE and ωB97M-V on a cluster": {"on_each_member's_sign": {"agree": 5, "disagree": 0}, "on_each_pair's_order": {"agree": 10, "disagree": 0}}, "all methods": {"on_each_member's_sign": {"agree": 5, "disagree": 0}, "on_each_pair's_order": {"agree": 9, "disagree": 1}}, "HSE06-D3(BJ) against r²SCAN+rVV10": {"on_each_member's_sign": {"agree": 5, "disagree": 0}, "on_each_pair's_order": {"agree": 10, "disagree": 0}, "mean_difference": -0.052, "mean_absolute_difference_as_percent_of_the_mean_size": 9.5, "mean_absolute_difference_in_changes_between_members_as_percent_of_their_mean_size": 13.7}, "rev-vdW-DF2 against r²SCAN+rVV10": {"on_each_member's_sign": {"agree": 5, "disagree": 0}, "on_each_pair's_order": {"agree": 10, "disagree": 0}, "mean_difference": -0.014, "mean_absolute_difference_as_percent_of_the_mean_size": 6.4, "mean_absolute_difference_in_changes_between_members_as_percent_of_their_mean_size": 10.8}, "ωB97M-V against r²SCAN+rVV10": {"on_each_member's_sign": {"agree": 3, "disagree": 0}, "on_each_pair's_order": {"agree": 3, "disagree": 0}, "mean_difference": 0.0167, "mean_absolute_difference_as_percent_of_the_mean_size": 4.9, "mean_absolute_difference_in_changes_between_members_as_percent_of_their_mean_size": 4.9}, "RPBE against r²SCAN+rVV10": {"on_each_member's_sign": {"agree": 5, "disagree": 0}, "on_each_pair's_order": {"agree": 9, "disagree": 1}, "mean_difference": 0.15, "mean_absolute_difference_as_percent_of_the_mean_size": 34.8, "mean_absolute_difference_in_changes_between_members_as_percent_of_their_mean_size": 46.8}, "ωB97M-V on a cluster against r²SCAN+rVV10": {"on_each_member's_sign": {"agree": 2, "disagree": 0}, "on_each_pair's_order": {"agree": 1, "disagree": 0}, "mean_difference": 0.03, "mean_absolute_difference_as_percent_of_the_mean_size": 3.9, "mean_absolute_difference_in_changes_between_members_as_percent_of_their_mean_size": 5.3}}}, {"quantity": "the largest rise on the whole way from the reactants to the products, any desorption included, in eV", "methods_and_checks": [{"for": ["Si(100)-(2×1), with one H on each dimer atom"], "about": "Plane-wave PAW DFT on slabs in the DFT code, with no zero-point terms. A learned potential proposed the structures, r²SCAN+rVV10 converged them, and any other method is a single point on those. This sort of step hasn't been checked against measurements. Where 17 of our saddles' energies from the gas were set against experiments, mostly for small molecules on silicon and metals, r²SCAN+rVV10 was off by 0.38 eV on average (70% of their mean size), and too low in 16. On the same structures the error was 0.30 eV (55%) in rev-vdW-DF2, 0.28 eV (51%) in RPBE. RPBE has no dispersion term, so can put a state that dispersion binds, as it does a large adsorbed molecule, far too high. The methods' agreement is therefore also counted without it. A value “on a cluster” is a hybrid's on the slab, corrected to the named method on a cluster that is cut from it, and so isn't independent of that hybrid's."}, {"for": ["hydroxylated monoclinic HfO₂(-111), with 2.3 terminal OH and 2.3 bridging OH per nm²", "hydroxylated α-Al₂O₃(0001), with 15.3 bridging OH per nm²", "α-cristobalite SiO₂(101) with 4.9 single silanols per nm²"], "about": "Plane-wave PAW DFT on slabs in the DFT code, with no zero-point terms. A learned potential proposed the structures, r²SCAN+rVV10 converged them, and any other method is a single point on those. This sort of step missed our check against measurements. Against 4 measured apparent activation energies, of silanes with silica's OH and of water with Al–CH₃, with zero-point terms added, r²SCAN+rVV10 was off by 0.27 eV on average (31% of their mean size), and too low in 2. On the same structures the error was 0.26 eV (30%) in HSE06-D3(BJ), 0.28 eV (33%) in rev-vdW-DF2, 0.48 eV (56%) in RPBE. Of 5 differences over 0.3 eV between those cases, r²SCAN+rVV10 had the right sign in 3, and was off by 0.45 eV (55%) on average. One reference was measured in supercritical CO₂, and one is our slope through two measured rates. No barrier of a metal precursor, or on a nitride, was checked. As a rough test of energies, one molecule's ligand exchanges in r²SCAN+rVV10 released this share of a whole cycle's measured heat, which includes the film's condensation: 72% for Al₂O₃. RPBE has no dispersion term, so can put a state that dispersion binds, as it does a large adsorbed molecule, far too high. The methods' agreement is therefore also counted without it."}, {"for": ["β-Si₃N₄(0001) with 6.0 NH₂ and 6.0 NH per nm²"], "about": "Plane-wave PAW DFT on slabs in the DFT code, with no zero-point terms. A learned potential proposed the structures, r²SCAN+rVV10 converged them, and any other method is a single point on those. This sort of step missed our check against measurements. Against 4 measured apparent activation energies, of silanes with silica's OH and of water with Al–CH₃, with zero-point terms added, r²SCAN+rVV10 was off by 0.27 eV on average (31% of their mean size), and too low in 2. On the same structures the error was 0.26 eV (30%) in HSE06-D3(BJ), 0.28 eV (33%) in rev-vdW-DF2, 0.48 eV (56%) in RPBE. Of 5 differences over 0.3 eV between those cases, r²SCAN+rVV10 had the right sign in 3, and was off by 0.45 eV (55%) on average. One reference was measured in supercritical CO₂, and one is our slope through two measured rates. No barrier of a metal precursor, or on a nitride, was checked. As a rough test of energies, one molecule's ligand exchanges in r²SCAN+rVV10 released this share of a whole cycle's measured heat, which includes the film's condensation: 72% for Al₂O₃. RPBE has no dispersion term, so can put a state that dispersion binds, as it does a large adsorbed molecule, far too high. The methods' agreement is therefore also counted without it. A value “on a cluster” is a hybrid's on the slab, corrected to the named method on a cluster that is cut from it, and so isn't independent of that hybrid's."}], "members": [{"member": "Si(100)-(2×1), with one H on each dimer atom", "note": "Its own record lists a doubt.", "r²SCAN+rVV10": 1.11, "HSE06-D3(BJ)": 1.12, "rev-vdW-DF2": 0.87, "RPBE": 1.24, "ωB97M-V on a cluster": 1.29}, {"member": "hydroxylated monoclinic HfO₂(-111), with 2.3 terminal OH and 2.3 bridging OH per nm²", "note": "Its own record lists a doubt. Its largest rise ends at a product far above its lowest.", "r²SCAN+rVV10": 2.15, "HSE06-D3(BJ)": 2.2, "rev-vdW-DF2": 1.76, "RPBE": 0.9, "ωB97M-V": 2.32}, {"member": "hydroxylated α-Al₂O₃(0001), with 15.3 bridging OH per nm²", "note": "Its own record lists a doubt. Its path starts with a bond already parted, so its barrier may be only a later part's.", "r²SCAN+rVV10": 1.86, "HSE06-D3(BJ)": 1.77, "rev-vdW-DF2": 1.72, "RPBE": 1.68, "ωB97M-V": 1.89}, {"member": "α-cristobalite SiO₂(101) with 4.9 single silanols per nm²", "r²SCAN+rVV10": 1.63, "HSE06-D3(BJ)": 1.48, "rev-vdW-DF2": 1.53, "RPBE": 0.24, "ωB97M-V": 1.55}, {"member": "β-Si₃N₄(0001) with 6.0 NH₂ and 6.0 NH per nm²", "r²SCAN+rVV10": 1.48, "HSE06-D3(BJ)": 1.42, "rev-vdW-DF2": 1.19, "RPBE": 1.98, "ωB97M-V on a cluster": 1.55}], "agreement": {"margin": 0.03, "all methods but RPBE and ωB97M-V on a cluster": {"on_each_member's_sign": {"agree": 5, "disagree": 0}, "on_each_pair's_order": {"agree": 10, "disagree": 0}}, "all methods": {"on_each_member's_sign": {"agree": 5, "disagree": 0}, "on_each_pair's_order": {"agree": 4, "disagree": 6}}, "HSE06-D3(BJ) against r²SCAN+rVV10": {"on_each_member's_sign": {"agree": 5, "disagree": 0}, "on_each_pair's_order": {"agree": 10, "disagree": 0}, "mean_difference": -0.048, "mean_absolute_difference_as_percent_of_the_mean_size": 4.4, "mean_absolute_difference_in_changes_between_members_as_percent_of_their_mean_size": 20.3}, "rev-vdW-DF2 against r²SCAN+rVV10": {"on_each_member's_sign": {"agree": 5, "disagree": 0}, "on_each_pair's_order": {"agree": 10, "disagree": 0}, "mean_difference": -0.232, "mean_absolute_difference_as_percent_of_the_mean_size": 14.1, "mean_absolute_difference_in_changes_between_members_as_percent_of_their_mean_size": 29.7}, "ωB97M-V against r²SCAN+rVV10": {"on_each_member's_sign": {"agree": 3, "disagree": 0}, "on_each_pair's_order": {"agree": 3, "disagree": 0}, "mean_difference": 0.04, "mean_absolute_difference_as_percent_of_the_mean_size": 5.0, "mean_absolute_difference_in_changes_between_members_as_percent_of_their_mean_size": 48.1}, "RPBE against r²SCAN+rVV10": {"on_each_member's_sign": {"agree": 5, "disagree": 0}, "on_each_pair's_order": {"agree": 4, "disagree": 6}, "mean_difference": -0.438, "mean_absolute_difference_as_percent_of_the_mean_size": 41.9, "mean_absolute_difference_in_changes_between_members_as_percent_of_their_mean_size": 209.8}, "ωB97M-V on a cluster against r²SCAN+rVV10": {"on_each_member's_sign": {"agree": 2, "disagree": 0}, "on_each_pair's_order": {"agree": 1, "disagree": 0}, "mean_difference": 0.125, "mean_absolute_difference_as_percent_of_the_mean_size": 9.7, "mean_absolute_difference_in_changes_between_members_as_percent_of_their_mean_size": 29.7}}}, {"quantity": "the saddle's energy from the gas, in eV", "methods_and_checks": [{"for": ["Si(100)-(2×1), with one H on each dimer atom"], "about": "Plane-wave PAW DFT on slabs in the DFT code, with no zero-point terms. A learned potential proposed the structures, r²SCAN+rVV10 converged them, and any other method is a single point on those. This sort of step hasn't been checked against measurements. Where 17 of our saddles' energies from the gas were set against experiments, mostly for small molecules on silicon and metals, r²SCAN+rVV10 was off by 0.38 eV on average (70% of their mean size), and too low in 16. On the same structures the error was 0.30 eV (55%) in rev-vdW-DF2, 0.28 eV (51%) in RPBE. RPBE has no dispersion term, so can put a state that dispersion binds, as it does a large adsorbed molecule, far too high. The methods' agreement is therefore also counted without it. A value “on a cluster” is a hybrid's on the slab, corrected to the named method on a cluster that is cut from it, and so isn't independent of that hybrid's."}, {"for": ["hydroxylated monoclinic HfO₂(-111), with 2.3 terminal OH and 2.3 bridging OH per nm²", "hydroxylated α-Al₂O₃(0001), with 15.3 bridging OH per nm²", "α-cristobalite SiO₂(101) with 4.9 single silanols per nm²"], "about": "Plane-wave PAW DFT on slabs in the DFT code, with no zero-point terms. A learned potential proposed the structures, r²SCAN+rVV10 converged them, and any other method is a single point on those. This sort of step missed our check against measurements. Against 4 measured apparent activation energies, of silanes with silica's OH and of water with Al–CH₃, with zero-point terms added, r²SCAN+rVV10 was off by 0.27 eV on average (31% of their mean size), and too low in 2. On the same structures the error was 0.26 eV (30%) in HSE06-D3(BJ), 0.28 eV (33%) in rev-vdW-DF2, 0.48 eV (56%) in RPBE. Of 5 differences over 0.3 eV between those cases, r²SCAN+rVV10 had the right sign in 3, and was off by 0.45 eV (55%) on average. One reference was measured in supercritical CO₂, and one is our slope through two measured rates. No barrier of a metal precursor, or on a nitride, was checked. As a rough test of energies, one molecule's ligand exchanges in r²SCAN+rVV10 released this share of a whole cycle's measured heat, which includes the film's condensation: 72% for Al₂O₃. RPBE has no dispersion term, so can put a state that dispersion binds, as it does a large adsorbed molecule, far too high. The methods' agreement is therefore also counted without it."}, {"for": ["β-Si₃N₄(0001) with 6.0 NH₂ and 6.0 NH per nm²"], "about": "Plane-wave PAW DFT on slabs in the DFT code, with no zero-point terms. A learned potential proposed the structures, r²SCAN+rVV10 converged them, and any other method is a single point on those. This sort of step missed our check against measurements. Against 4 measured apparent activation energies, of silanes with silica's OH and of water with Al–CH₃, with zero-point terms added, r²SCAN+rVV10 was off by 0.27 eV on average (31% of their mean size), and too low in 2. On the same structures the error was 0.26 eV (30%) in HSE06-D3(BJ), 0.28 eV (33%) in rev-vdW-DF2, 0.48 eV (56%) in RPBE. Of 5 differences over 0.3 eV between those cases, r²SCAN+rVV10 had the right sign in 3, and was off by 0.45 eV (55%) on average. One reference was measured in supercritical CO₂, and one is our slope through two measured rates. No barrier of a metal precursor, or on a nitride, was checked. As a rough test of energies, one molecule's ligand exchanges in r²SCAN+rVV10 released this share of a whole cycle's measured heat, which includes the film's condensation: 72% for Al₂O₃. RPBE has no dispersion term, so can put a state that dispersion binds, as it does a large adsorbed molecule, far too high. The methods' agreement is therefore also counted without it. A value “on a cluster” is a hybrid's on the slab, corrected to the named method on a cluster that is cut from it, and so isn't independent of that hybrid's."}], "members": [{"member": "Si(100)-(2×1), with one H on each dimer atom", "note": "Its own record lists a doubt. Its saddle is very loose, or another motion's.", "r²SCAN+rVV10": -0.08, "HSE06-D3(BJ)": -0.41, "rev-vdW-DF2": -0.12, "RPBE": 1.24, "ωB97M-V on a cluster": -0.17}, {"member": "hydroxylated monoclinic HfO₂(-111), with 2.3 terminal OH and 2.3 bridging OH per nm²", "note": "Its own record lists a doubt. Its largest rise ends at a product far above its lowest.", "r²SCAN+rVV10": -1.98, "HSE06-D3(BJ)": -2.12, "rev-vdW-DF2": -1.5, "RPBE": 0.9, "ωB97M-V": -2.16}, {"member": "hydroxylated α-Al₂O₃(0001), with 15.3 bridging OH per nm²", "note": "Its own record lists a doubt. Its path starts with a bond already parted, so its barrier may be only a later part's.", "r²SCAN+rVV10": -0.58, "HSE06-D3(BJ)": -0.81, "rev-vdW-DF2": -0.43, "RPBE": 1.68, "ωB97M-V": -0.69}, {"member": "α-cristobalite SiO₂(101) with 4.9 single silanols per nm²", "r²SCAN+rVV10": -1.84, "HSE06-D3(BJ)": -1.87, "rev-vdW-DF2": -1.64, "RPBE": 0.03, "ωB97M-V": -1.83}, {"member": "β-Si₃N₄(0001) with 6.0 NH₂ and 6.0 NH per nm²", "r²SCAN+rVV10": 0.03, "HSE06-D3(BJ)": -0.06, "rev-vdW-DF2": 0.21, "RPBE": 1.98, "ωB97M-V on a cluster": 0.0}], "agreement": {"margin": 0.03, "all methods but RPBE and ωB97M-V on a cluster": {"on_each_member's_sign": {"agree": 4, "disagree": 1}, "on_each_pair's_order": {"agree": 9, "disagree": 1}}, "all methods": {"on_each_member's_sign": {"agree": 0, "disagree": 4, "too_close_to_tell": 1}, "on_each_pair's_order": {"agree": 8, "disagree": 2}}, "HSE06-D3(BJ) against r²SCAN+rVV10": {"on_each_member's_sign": {"agree": 4, "disagree": 0, "too_close_to_tell": 1}, "on_each_pair's_order": {"agree": 10, "disagree": 0}, "mean_difference": -0.164, "mean_absolute_difference_as_percent_of_the_mean_size": 18.2, "mean_absolute_difference_in_changes_between_members_as_percent_of_their_mean_size": 12.8}, "rev-vdW-DF2 against r²SCAN+rVV10": {"on_each_member's_sign": {"agree": 4, "disagree": 0, "too_close_to_tell": 1}, "on_each_pair's_order": {"agree": 9, "disagree": 1}, "mean_difference": 0.194, "mean_absolute_difference_as_percent_of_the_mean_size": 23.3, "mean_absolute_difference_in_changes_between_members_as_percent_of_their_mean_size": 18.9}, "ωB97M-V against r²SCAN+rVV10": {"on_each_member's_sign": {"agree": 3, "disagree": 0}, "on_each_pair's_order": {"agree": 3, "disagree": 0}, "mean_difference": -0.0933, "mean_absolute_difference_as_percent_of_the_mean_size": 6.8, "mean_absolute_difference_in_changes_between_members_as_percent_of_their_mean_size": 13.6}, "RPBE against r²SCAN+rVV10": {"on_each_member's_sign": {"agree": 0, "disagree": 3, "too_close_to_tell": 2}, "on_each_pair's_order": {"agree": 8, "disagree": 2}, "mean_difference": 2.06, "mean_absolute_difference_as_percent_of_the_mean_size": 227.9, "mean_absolute_difference_in_changes_between_members_as_percent_of_their_mean_size": 60.7}, "ωB97M-V on a cluster against r²SCAN+rVV10": {"on_each_member's_sign": {"agree": 1, "disagree": 0, "too_close_to_tell": 1}, "on_each_pair's_order": {"agree": 1, "disagree": 0}, "mean_difference": -0.06, "mean_absolute_difference_as_percent_of_the_mean_size": 109.1, "mean_absolute_difference_in_changes_between_members_as_percent_of_their_mean_size": 54.5}}}, {"quantity": "the adsorption energy, in eV", "methods_and_checks": [{"for": ["Si(100)-(2×1), with one H on each dimer atom"], "about": "Plane-wave PAW DFT on slabs in the DFT code, with no zero-point terms. A learned potential proposed the structures, r²SCAN+rVV10 converged them, and any other method is a single point on those. This sort of step hasn't been checked against measurements. Where 17 of our saddles' energies from the gas were set against experiments, mostly for small molecules on silicon and metals, r²SCAN+rVV10 was off by 0.38 eV on average (70% of their mean size), and too low in 16. On the same structures the error was 0.30 eV (55%) in rev-vdW-DF2, 0.28 eV (51%) in RPBE. RPBE has no dispersion term, so can put a state that dispersion binds, as it does a large adsorbed molecule, far too high. The methods' agreement is therefore also counted without it. A value “on a cluster” is a hybrid's on the slab, corrected to the named method on a cluster that is cut from it, and so isn't independent of that hybrid's."}, {"for": ["hydroxylated monoclinic HfO₂(-111), with 2.3 terminal OH and 2.3 bridging OH per nm²", "hydroxylated α-Al₂O₃(0001), with 15.3 bridging OH per nm²", "α-cristobalite SiO₂(101) with 4.9 single silanols per nm²"], "about": "Plane-wave PAW DFT on slabs in the DFT code, with no zero-point terms. A learned potential proposed the structures, r²SCAN+rVV10 converged them, and any other method is a single point on those. This sort of step missed our check against measurements. Against 4 measured apparent activation energies, of silanes with silica's OH and of water with Al–CH₃, with zero-point terms added, r²SCAN+rVV10 was off by 0.27 eV on average (31% of their mean size), and too low in 2. On the same structures the error was 0.26 eV (30%) in HSE06-D3(BJ), 0.28 eV (33%) in rev-vdW-DF2, 0.48 eV (56%) in RPBE. Of 5 differences over 0.3 eV between those cases, r²SCAN+rVV10 had the right sign in 3, and was off by 0.45 eV (55%) on average. One reference was measured in supercritical CO₂, and one is our slope through two measured rates. No barrier of a metal precursor, or on a nitride, was checked. As a rough test of energies, one molecule's ligand exchanges in r²SCAN+rVV10 released this share of a whole cycle's measured heat, which includes the film's condensation: 72% for Al₂O₃. RPBE has no dispersion term, so can put a state that dispersion binds, as it does a large adsorbed molecule, far too high. The methods' agreement is therefore also counted without it."}, {"for": ["β-Si₃N₄(0001) with 6.0 NH₂ and 6.0 NH per nm²"], "about": "Plane-wave PAW DFT on slabs in the DFT code, with no zero-point terms. A learned potential proposed the structures, r²SCAN+rVV10 converged them, and any other method is a single point on those. This sort of step missed our check against measurements. Against 4 measured apparent activation energies, of silanes with silica's OH and of water with Al–CH₃, with zero-point terms added, r²SCAN+rVV10 was off by 0.27 eV on average (31% of their mean size), and too low in 2. On the same structures the error was 0.26 eV (30%) in HSE06-D3(BJ), 0.28 eV (33%) in rev-vdW-DF2, 0.48 eV (56%) in RPBE. Of 5 differences over 0.3 eV between those cases, r²SCAN+rVV10 had the right sign in 3, and was off by 0.45 eV (55%) on average. One reference was measured in supercritical CO₂, and one is our slope through two measured rates. No barrier of a metal precursor, or on a nitride, was checked. As a rough test of energies, one molecule's ligand exchanges in r²SCAN+rVV10 released this share of a whole cycle's measured heat, which includes the film's condensation: 72% for Al₂O₃. RPBE has no dispersion term, so can put a state that dispersion binds, as it does a large adsorbed molecule, far too high. The methods' agreement is therefore also counted without it. A value “on a cluster” is a hybrid's on the slab, corrected to the named method on a cluster that is cut from it, and so isn't independent of that hybrid's."}], "members": [{"member": "Si(100)-(2×1), with one H on each dimer atom", "note": "Its own record lists a doubt.", "r²SCAN+rVV10": -0.66, "HSE06-D3(BJ)": -0.83, "rev-vdW-DF2": -0.66, "RPBE": 0.49, "ωB97M-V on a cluster": -0.8}, {"member": "hydroxylated monoclinic HfO₂(-111), with 2.3 terminal OH and 2.3 bridging OH per nm²", "note": "Its own record lists a doubt. Its largest rise ends at a product far above its lowest.", "r²SCAN+rVV10": -2.2, "HSE06-D3(BJ)": -2.33, "rev-vdW-DF2": -1.74, "RPBE": 0.57, "ωB97M-V": -2.42}, {"member": "hydroxylated α-Al₂O₃(0001), with 15.3 bridging OH per nm²", "note": "Its own record lists a doubt. Its path starts with a bond already parted, so its barrier may be only a later part's.", "r²SCAN+rVV10": -1.69, "HSE06-D3(BJ)": -1.87, "rev-vdW-DF2": -1.45, "RPBE": 0.72, "ωB97M-V": -1.83}, {"member": "α-cristobalite SiO₂(101) with 4.9 single silanols per nm²", "r²SCAN+rVV10": -1.93, "HSE06-D3(BJ)": -1.97, "rev-vdW-DF2": -1.76, "RPBE": -0.19, "ωB97M-V": -1.91}, {"member": "β-Si₃N₄(0001) with 6.0 NH₂ and 6.0 NH per nm²", "r²SCAN+rVV10": -0.93, "HSE06-D3(BJ)": -0.97, "rev-vdW-DF2": -0.77, "RPBE": 0.53, "ωB97M-V on a cluster": -0.98}], "agreement": {"margin": 0.03, "all methods but RPBE and ωB97M-V on a cluster": {"on_each_member's_sign": {"agree": 5, "disagree": 0}, "on_each_pair's_order": {"agree": 9, "disagree": 0, "too_close_to_tell": 1}}, "all methods": {"on_each_member's_sign": {"agree": 1, "disagree": 4}, "on_each_pair's_order": {"agree": 4, "disagree": 6}}, "HSE06-D3(BJ) against r²SCAN+rVV10": {"on_each_member's_sign": {"agree": 5, "disagree": 0}, "on_each_pair's_order": {"agree": 10, "disagree": 0}, "mean_difference": -0.112, "mean_absolute_difference_as_percent_of_the_mean_size": 7.6, "mean_absolute_difference_in_changes_between_members_as_percent_of_their_mean_size": 10.0}, "rev-vdW-DF2 against r²SCAN+rVV10": {"on_each_member's_sign": {"agree": 5, "disagree": 0}, "on_each_pair's_order": {"agree": 9, "disagree": 0, "too_close_to_tell": 1}, "mean_difference": 0.206, "mean_absolute_difference_as_percent_of_the_mean_size": 13.9, "mean_absolute_difference_in_changes_between_members_as_percent_of_their_mean_size": 24.5}, "ωB97M-V against r²SCAN+rVV10": {"on_each_member's_sign": {"agree": 3, "disagree": 0}, "on_each_pair's_order": {"agree": 3, "disagree": 0}, "mean_difference": -0.113, "mean_absolute_difference_as_percent_of_the_mean_size": 6.5, "mean_absolute_difference_in_changes_between_members_as_percent_of_their_mean_size": 47.1}, "RPBE against r²SCAN+rVV10": {"on_each_member's_sign": {"agree": 1, "disagree": 4}, "on_each_pair's_order": {"agree": 4, "disagree": 6}, "mean_difference": 1.91, "mean_absolute_difference_as_percent_of_the_mean_size": 128.6, "mean_absolute_difference_in_changes_between_members_as_percent_of_their_mean_size": 102.7}, "ωB97M-V on a cluster against r²SCAN+rVV10": {"on_each_member's_sign": {"agree": 2, "disagree": 0}, "on_each_pair's_order": {"agree": 1, "disagree": 0}, "mean_difference": -0.095, "mean_absolute_difference_as_percent_of_the_mean_size": 11.9, "mean_absolute_difference_in_changes_between_members_as_percent_of_their_mean_size": 33.3}}}, {"quantity": "the reaction energy, in eV", "methods_and_checks": [{"for": ["Si(100)-(2×1), with one H on each dimer atom"], "about": "Plane-wave PAW DFT on slabs in the DFT code, with no zero-point terms. A learned potential proposed the structures, r²SCAN+rVV10 converged them, and any other method is a single point on those. This sort of step hasn't been checked against measurements. Where 17 of our saddles' energies from the gas were set against experiments, mostly for small molecules on silicon and metals, r²SCAN+rVV10 was off by 0.38 eV on average (70% of their mean size), and too low in 16. On the same structures the error was 0.30 eV (55%) in rev-vdW-DF2, 0.28 eV (51%) in RPBE. RPBE has no dispersion term, so can put a state that dispersion binds, as it does a large adsorbed molecule, far too high. The methods' agreement is therefore also counted without it. A value “on a cluster” is a hybrid's on the slab, corrected to the named method on a cluster that is cut from it, and so isn't independent of that hybrid's."}, {"for": ["hydroxylated monoclinic HfO₂(-111), with 2.3 terminal OH and 2.3 bridging OH per nm²", "hydroxylated α-Al₂O₃(0001), with 15.3 bridging OH per nm²", "α-cristobalite SiO₂(101) with 4.9 single silanols per nm²"], "about": "Plane-wave PAW DFT on slabs in the DFT code, with no zero-point terms. A learned potential proposed the structures, r²SCAN+rVV10 converged them, and any other method is a single point on those. This sort of step missed our check against measurements. Against 4 measured apparent activation energies, of silanes with silica's OH and of water with Al–CH₃, with zero-point terms added, r²SCAN+rVV10 was off by 0.27 eV on average (31% of their mean size), and too low in 2. On the same structures the error was 0.26 eV (30%) in HSE06-D3(BJ), 0.28 eV (33%) in rev-vdW-DF2, 0.48 eV (56%) in RPBE. Of 5 differences over 0.3 eV between those cases, r²SCAN+rVV10 had the right sign in 3, and was off by 0.45 eV (55%) on average. One reference was measured in supercritical CO₂, and one is our slope through two measured rates. No barrier of a metal precursor, or on a nitride, was checked. As a rough test of energies, one molecule's ligand exchanges in r²SCAN+rVV10 released this share of a whole cycle's measured heat, which includes the film's condensation: 72% for Al₂O₃. RPBE has no dispersion term, so can put a state that dispersion binds, as it does a large adsorbed molecule, far too high. The methods' agreement is therefore also counted without it."}, {"for": ["β-Si₃N₄(0001) with 6.0 NH₂ and 6.0 NH per nm²"], "about": "Plane-wave PAW DFT on slabs in the DFT code, with no zero-point terms. A learned potential proposed the structures, r²SCAN+rVV10 converged them, and any other method is a single point on those. This sort of step missed our check against measurements. Against 4 measured apparent activation energies, of silanes with silica's OH and of water with Al–CH₃, with zero-point terms added, r²SCAN+rVV10 was off by 0.27 eV on average (31% of their mean size), and too low in 2. On the same structures the error was 0.26 eV (30%) in HSE06-D3(BJ), 0.28 eV (33%) in rev-vdW-DF2, 0.48 eV (56%) in RPBE. Of 5 differences over 0.3 eV between those cases, r²SCAN+rVV10 had the right sign in 3, and was off by 0.45 eV (55%) on average. One reference was measured in supercritical CO₂, and one is our slope through two measured rates. No barrier of a metal precursor, or on a nitride, was checked. As a rough test of energies, one molecule's ligand exchanges in r²SCAN+rVV10 released this share of a whole cycle's measured heat, which includes the film's condensation: 72% for Al₂O₃. RPBE has no dispersion term, so can put a state that dispersion binds, as it does a large adsorbed molecule, far too high. The methods' agreement is therefore also counted without it. A value “on a cluster” is a hybrid's on the slab, corrected to the named method on a cluster that is cut from it, and so isn't independent of that hybrid's."}], "members": [{"member": "Si(100)-(2×1), with one H on each dimer atom", "note": "Its own record lists a doubt. In RPBE another of its products lies lower.", "r²SCAN+rVV10": 0.07, "HSE06-D3(BJ)": -0.06, "rev-vdW-DF2": -0.13, "RPBE": 0.35}, {"member": "hydroxylated monoclinic HfO₂(-111), with 2.3 terminal OH and 2.3 bridging OH per nm²", "note": "Its own record lists a doubt. Its largest rise ends at a product far above its lowest.", "r²SCAN+rVV10": -1.39, "HSE06-D3(BJ)": -1.63, "rev-vdW-DF2": -1.09, "RPBE": -0.22, "ωB97M-V": -1.54}, {"member": "hydroxylated α-Al₂O₃(0001), with 15.3 bridging OH per nm²", "note": "Its own record lists a doubt. Its path starts with a bond already parted, so its barrier may be only a later part's.", "r²SCAN+rVV10": -0.16, "HSE06-D3(BJ)": -0.5, "rev-vdW-DF2": 0.04, "RPBE": 0.7, "ωB97M-V": -0.35}, {"member": "α-cristobalite SiO₂(101) with 4.9 single silanols per nm²", "r²SCAN+rVV10": -0.6, "HSE06-D3(BJ)": -0.8, "rev-vdW-DF2": -0.5, "RPBE": -0.06, "ωB97M-V": -0.72}, {"member": "β-Si₃N₄(0001) with 6.0 NH₂ and 6.0 NH per nm²", "r²SCAN+rVV10": 0.07, "HSE06-D3(BJ)": -0.21, "rev-vdW-DF2": 0.09, "RPBE": 0.66}], "agreement": {"margin": 0.03, "all methods but RPBE": {"on_each_member's_sign": {"agree": 2, "disagree": 3}, "on_each_pair's_order": {"agree": 8, "disagree": 2}}, "all methods": {"on_each_member's_sign": {"agree": 2, "disagree": 3}, "on_each_pair's_order": {"agree": 7, "disagree": 3}}, "HSE06-D3(BJ) against r²SCAN+rVV10": {"on_each_member's_sign": {"agree": 3, "disagree": 2}, "on_each_pair's_order": {"agree": 9, "disagree": 0, "too_close_to_tell": 1}, "mean_difference": -0.238, "mean_absolute_difference_as_percent_of_the_mean_size": 52.0, "mean_absolute_difference_in_changes_between_members_as_percent_of_their_mean_size": 13.9}, "rev-vdW-DF2 against r²SCAN+rVV10": {"on_each_member's_sign": {"agree": 3, "disagree": 2}, "on_each_pair's_order": {"agree": 8, "disagree": 1, "too_close_to_tell": 1}, "mean_difference": 0.084, "mean_absolute_difference_as_percent_of_the_mean_size": 35.8, "mean_absolute_difference_in_changes_between_members_as_percent_of_their_mean_size": 32.9}, "ωB97M-V against r²SCAN+rVV10": {"on_each_member's_sign": {"agree": 3, "disagree": 0}, "on_each_pair's_order": {"agree": 3, "disagree": 0}, "mean_difference": -0.153, "mean_absolute_difference_as_percent_of_the_mean_size": 21.4, "mean_absolute_difference_in_changes_between_members_as_percent_of_their_mean_size": 5.7}, "RPBE against r²SCAN+rVV10": {"on_each_member's_sign": {"agree": 4, "disagree": 1}, "on_each_pair's_order": {"agree": 7, "disagree": 2, "too_close_to_tell": 1}, "mean_difference": 0.688, "mean_absolute_difference_as_percent_of_the_mean_size": 150.2, "mean_absolute_difference_in_changes_between_members_as_percent_of_their_mean_size": 58.5}}}]}